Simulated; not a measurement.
{"stack_from_the_bottom_up": "Al-terminated CuAl2(110) | about 7.5 H atoms per nm² | Al2-terminated CuAl2(110)", "subject": "The electrical resistance and the adhesion of a join that holds foreign atoms, such as an etch, a precursor or the air leaves, as at the floor of a via in a chip's wiring.", "series": ["Conductors on both sides of about 7.5 H atoms per nm² (what changes is the conductor)", "About 7.5 foreign atoms per nm² between two crystals of Al-terminated CuAl2(110) (what changes is their element)"], "method": {"structure": "Plane-wave PAW r²SCAN in our DFT code, at 0 K, with a smooth cutoff centred on 510 eV and no spin–orbit coupling. The slab has 107 atoms and 61 Å², with vacuum beyond it and a dipole correction. Its crystals share one plane lattice, at which each bulk was relaxed along the normal. Each lead's outer planes keep that bulk's spacing, and the upper ones move as one block. The rest was relaxed with 12 k-points in the plane and 0.2 eV of Gaussian smearing, without spin.", "search": "The learned potentials PET-MAD-XS and PET-MAD proposed forms, in 855 relaxations and short anneals. Those varied each crystal's translation and twin, the foreign atoms' places, those of a compound's unlike atoms, and the number of each lead's atoms at its face (by whole formula units), which come from or go to its bulk. 4 of 4 independent searches ended within 0.01 J/m² of PET-MAD's lowest. r²SCAN relaxed 12 forms, and the lowest that kept both leads' crystals whole is given, whose start PET-MAD had put 0.03 J/m² over its own. The faces, their orientation and the repeat were chosen, and the foreign atoms were kept at the join and from forming a gas's molecules, so their loss wasn't tried.", "resistance": "Landauer transmission at zero bias between two semi-infinite perfect crystals, from plane-wave PAW DFT in our DFT code, in r²SCAN, PBEsol and LAK (the meta-GGA of Lebeda, Aschebrock and Kümmel), all on one structure. The junction's potential comes from a slab of 194 atoms, with about 15 Å or more of each crystal, k-points that span 38 Å or more, a Gaussian smearing of 0.1 eV and no search for lower electronic states. Each crystal's potential comes from a bulk run of its own. The plane waves fade out smoothly around 510 eV in r²SCAN, 480 eV in PBEsol and 570 eV in LAK. The conductance per area, G, is averaged over the electrons' energies at 300 K, with the atoms at rest, and is summed over 100 inequivalent k-points in r²SCAN, on a fixed mesh of 14×14. With G₁ and G₂ the perfect crystals' ballistic conductances, the specific resistance is 1/G − (1/G₁ + 1/G₂)/2, a formula that takes the arriving electrons' directions to be randomised. 1 fΩ m² is 10⁻¹⁵ Ω m².", "adhesion": "The work of separation is the least that was found for a cut at the join, with the foreign atoms free to take any place on either face, so a fast crack may need more. The leads' atoms only relax after each such move, though that can rebuild a face. None comes from or goes to the bulk on parting, so the faces keep any vacancies of the join. The potentials relaxed 1,116 partings, and r²SCAN their best 6. Those came from two independent searches, whose works agreed within 0.01 J/m². They tried other places for the foreign atoms only in cuts that ran among them or within about a plane of the nearest, though then from any depth, and only relaxed the other cuts. Each half keeps the stack's plane lattice, and was shaken and relaxed by r²SCAN, with no other search for reconstructions. The energies are single points with 28 k-points and 0.15 eV of smearing, extrapolated to none, each with a search for lower electronic states, which tries other magnetic orders in r²SCAN only. PBEsol and RPBE use r²SCAN's structures, scaled evenly to their own mean volume of the two leads."}, "checks_and_errors": {"resistance": "This method missed its lab check. On sharp joins of 27 pairs of elemental metals, the main method differed from the resistances measured in cold, mostly sputtered multilayers by a factor of 1.8 on average, with 16 too high, and several off by over threefold. A magnet counted by a quarter of the sum of its two spins' resistances. Without the 4 pairs that mix most in those samples the mean factor was 1.6. Where two pairs' measurements differ by over 75%, it ordered them rightly 83% of the time. Through a layer of h-BN it was many orders of magnitude under the one measurement, whose transferred sheet may not have been in clean contact. We found no usable measurement for a conducting liner, a residue or a compound's join. As a second code, SIESTA with TBtrans repeated 88 of our smaller junctions in PBEsol, on the same structures and by the same formula. Of those, 53 had a liner or residue, and 81 were drawn at random. It gave no result on 2 more. It hadn't finished 2 more. Our DFT code's whole resistance differed from SIESTA's by a median 1.9%, and by at most 17%.", "adhesion": "Works of adhesion missed our lab check, on 12 similar pairs, nearly all with Cu. Clean cells at 0 K differed from the measurements, most of which were made hot, by 99% of their size on average (10 too high).", "our_tests_of_these_stacks": "In 12 stacks, longer leads with refined k-points moved the resistance by under 4%, but by 9% through graphene. In eight, denser k-points moved the work by under 1%. The structure is far less sure. Nearly tied forms have differed twofold in resistance. In ten such joins a repeat of 1.6 to 2 times the area, with nearly the same amount, changed the resistance by a median 11% and by up to 33%. It changed the work by a median 11% and by up to 43%, except that the weakest join's doubled. Those changes include any misses of the searches. In 12 drawn at random, a search of twice the effort from another seed ended over 0.01 J/m² lower twice and higher twice, by up to 0.09 J/m² (about 4% of a typical work). ", "limits": "A join with foreign atoms is in the lowest form that was found with the conductors' faces free to rearrange, and not as a process would leave it. Leads of one conductor are aligned or twinned, so their clean join has no ordinary grain boundary and little or no resistance, whereas two conductors' has its own. The repeat is too small for wide islands. Semilocal functionals can make an oxide or a halide conduct too well."}, "layers_in_r²SCAN": {"lower CuAl2": {"crystal": "θ phase", "surface_cells": 3, "principal_strains_in_the_plane_percent": [0.0, 0.0], "strain_along_the_normal_percent": 0.0}, "H": {"atoms": {"H": 5}, "atoms_per_nm2": 8.2, "range_of_their_heights_A": 0.0}, "upper CuAl2": {"crystal": "θ phase", "surface_cells": 3, "principal_strains_in_the_plane_percent": [0.0, 0.0], "strain_along_the_normal_percent": 0.0, "least_angle_between_its_closest_rows_and_those_of_the_crystal_below_deg": 0}, "the_conductor's_atoms_at_the_join_beyond_two_perfect_faces": 0}, "resistance": {"by_method": {"r²SCAN": {"specific_resistance_fOhm_m2": 0.69, "conductance_per_fOhm_m2": 0.5534, "perfect_crystal's_ballistic_conductance_per_fOhm_m2": 0.895, "percent_of_channels_reflected": 38.2, "change_in_the_resistance_on_every_other_k_point_percent": -0.1}, "PBEsol": {"specific_resistance_fOhm_m2": 0.611, "conductance_per_fOhm_m2": 0.5904, "perfect_crystal's_ballistic_conductance_per_fOhm_m2": 0.923, "percent_of_channels_reflected": 36.0, "change_in_the_resistance_on_every_other_k_point_percent": 1.4}, "LAK": {"specific_resistance_fOhm_m2": 0.721, "conductance_per_fOhm_m2": 0.5385, "perfect_crystal's_ballistic_conductance_per_fOhm_m2": 0.88, "percent_of_channels_reflected": 38.8, "change_in_the_resistance_on_every_other_k_point_percent": 0.1}}, "range_across_methods_as_percent_of_their_mean": 16.4, "what_it_adds_to_a_via_of_10_by_10_nm_in_r²SCAN_ohm": 6.9}, "adhesion": {"the weakest cut": {"work_of_separation_J_m2": {"r²SCAN": 1.61, "PBEsol": 1.87, "RPBE": 1.28}, "H_atoms_on_each_half": {"lower": 0, "upper": 5}, "outer_layers_of_each_relaxed_half_ending_at_its_face": {"lower": "3 Al / 6 Al / 3 Al / 6 Cu + 3 Al", "upper": "3 Al / 6 Cu + 3 Al (over 0.6 Å) / 6 Al / 5 H"}, "work_functions_of_the_parted_faces_in_r²SCAN_eV": {"lower half": 4.38, "upper half": 4.1}}}, "other_low_forms": [{"r²SCAN_energy_over_the_given_form_J_m2": 0.003, "r²SCAN_specific_resistance_fOhm_m2": 0.676}], "with_copper_for_comparison": {"Cu(111) | about 7.5 H atoms per nm² | Cu(111)": {"specific_resistance_fOhm_m2": {"r²SCAN": 0.146, "PBEsol": 0.135, "LAK": 0.157}, "work_of_separation_J_m2": {"r²SCAN": 2.2, "PBEsol": 2.46, "RPBE": 1.49}}}, "bonds_and_charges_in_r²SCAN": {"H": {"its_atoms": {"H": {"atoms": 5}}, "their_neighbours": {"H-H": {"shortest_A": 2.17}, "H-Al": {"shortest_A": 1.63, "within_1.82_A": {"for_each_atom": 2.0, "mean_A": 1.67}}, "H-Cu": {"shortest_A": 3.16}}, "the_leads'_atoms_within_its_range_of_heights": {"Al": {"atoms": 3}}, "the_leads'_atoms_that_it_touches_beyond_that_range": {"Al": {"atoms": 7}}}, "the leads' deeper relaxed planes": {"lower CuAl2": {"Al": {"atoms": 12}, "Cu": {"atoms": 6}}, "upper CuAl2": {"Al": {"atoms": 13}, "Cu": {"atoms": 6}}}}, "notes": ["From the bottom up, the repeat's layers of atoms around the H are 3 Al / 6 Cu + 3 Al (over 0.8 Å) / 6 Al + 5 H / 6 Cu + 3 Al (over 0.8 Å) / 3 Al, with 1.0, 2.0, 2.0 and 1.0 Å between their mean heights. The plane there that the fewest bonds between the leads' atoms cross has 87% as many as in the lower crystal, counting a bond as fading from 2.63 to 2.94 Å."], "structure": {"about": "The relaxed slab. Its first 21 atoms and its next 27 are perfect crystal, which the lower and the upper lead continue.", "cell_A": [[8.3567, 0.0, 0.0], [-4.0468, 7.3115, 0.0], [0.0, 0.0, 36.0]], "atoms_A": [["Al", 5.603, 0.054, 10.744], ["Al", -2.666, 4.929, 10.744], ["Al", 1.469, 2.492, 10.744], ["Al", 2.85, 0.109, 9.392], ["Al", 2.937, 4.983, 9.392], ["Al", -1.285, 2.546, 9.392], ["Al", 4.222, 2.437, 9.392], ["Al", 0.0, 0.0, 9.392], ["Al", 0.088, 4.874, 9.392], ["Al", 1.469, 2.492, 8.041], ["Al", 5.603, 0.054, 8.041], ["Al", -2.666, 4.929, 8.041], ["Cu", 1.425, 0.054, 7.27], ["Cu", 1.513, 4.929, 7.27], ["Cu", 5.647, 2.492, 7.27], ["Cu", -0.555, 6.147, 7.27], ["Cu", 3.58, 3.71, 7.27], ["Cu", -0.642, 1.273, 7.27], ["Al", 3.536, 1.273, 6.5], ["Al", 3.624, 6.147, 6.5], ["Al", -0.599, 3.71, 6.5], ["Cu", -0.643, 1.278, 24.318], ["Cu", 3.579, 3.715, 24.318], ["Cu", -0.555, 6.152, 24.318], ["Cu", 1.424, 0.059, 24.318], ["Cu", 5.646, 2.496, 24.318], ["Cu", 1.512, 4.933, 24.318], ["Al", -2.666, 4.933, 25.089], ["Al", 5.603, 0.059, 25.089], ["Al", 1.468, 2.496, 25.089], ["Al", 2.937, 4.988, 26.44], ["Al", 2.849, 0.113, 26.44], ["Al", -1.285, 2.551, 26.44], ["Al", -0.001, 0.005, 26.44], ["Al", 4.222, 2.442, 26.44], ["Al", 0.087, 4.879, 26.44], ["Al", 5.603, 0.059, 27.792], ["Al", 1.468, 2.496, 27.792], ["Al", -2.666, 4.933, 27.792], ["Cu", 5.646, 2.496, 28.562], ["Cu", 1.512, 4.933, 28.562], ["Cu", 1.424, 0.059, 28.562], ["Cu", -0.643, 1.278, 28.562], ["Cu", 3.579, 3.715, 28.562], ["Cu", -0.555, 6.152, 28.562], ["Al", 3.623, 6.152, 29.332], ["Al", 3.535, 1.278, 29.332], ["Al", -0.599, 3.715, 29.332], ["Al", 5.604, 0.055, 16.197], ["Al", -2.666, 4.931, 16.502], ["Al", 1.467, 2.494, 16.198], ["Cu", 1.512, 4.931, 15.735], ["Cu", 5.651, 2.504, 15.733], ["Cu", 1.419, 0.046, 15.733], ["Cu", 3.586, 3.722, 15.733], ["Cu", -0.643, 1.275, 15.736], ["Cu", -0.562, 6.14, 15.733], ["Al", 3.656, 6.13, 14.917], ["Al", -0.632, 3.732, 14.917], ["Al", 3.535, 1.275, 14.906], ["Al", 0.867, 6.198, 13.592], ["Al", 5.004, 3.764, 13.605], ["Al", 0.779, 1.323, 13.592], ["Al", 6.292, 1.225, 13.592], ["Al", -1.979, 6.095, 13.605], ["Al", 2.158, 3.662, 13.592], ["Al", 3.536, 1.273, 12.237], ["Al", 3.628, 6.145, 12.24], ["Al", -0.603, 3.713, 12.24], ["Cu", -0.556, 6.148, 11.497], ["Cu", 3.581, 3.71, 11.497], ["Cu", -0.643, 1.273, 11.499], ["Cu", 1.513, 4.929, 11.499], ["Cu", 5.646, 2.493, 11.497], ["Cu", 1.426, 0.054, 11.497], ["Al", 6.932, 2.348, 17.909], ["Al", 2.828, 4.766, 17.909], ["Al", -1.351, 7.162, 17.909], ["Al", 0.195, 5.096, 17.91], ["Al", 0.139, 0.204, 17.91], ["Al", 4.375, 2.7, 17.91], ["Al", -2.666, 4.932, 19.316], ["Al", 5.604, 0.057, 19.621], ["Al", 1.467, 2.496, 19.621], ["Cu", 1.42, 0.047, 20.085], ["Cu", 5.651, 2.505, 20.085], ["Cu", 1.512, 4.932, 20.083], ["Cu", -0.562, 6.141, 20.085], ["Cu", -0.643, 1.276, 20.083], ["Cu", 3.586, 3.722, 20.085], ["Al", -0.632, 3.732, 20.903], ["Al", 3.656, 6.131, 20.903], ["Al", 3.535, 1.276, 20.914], ["Al", 5.003, 3.767, 22.213], ["Al", 0.866, 6.2, 22.226], ["Al", 0.778, 1.326, 22.226], ["Al", -1.98, 6.098, 22.214], ["Al", 6.292, 1.227, 22.227], ["Al", 2.157, 3.665, 22.227], ["Al", 3.627, 6.15, 23.583], ["Al", 3.535, 1.278, 23.586], ["Al", -0.603, 3.717, 23.583], ["H", 3.34, 6.317, 17.908], ["H", 3.536, 1.275, 17.909], ["H", 5.521, 0.105, 17.909], ["H", -0.314, 3.545, 17.909], ["H", 1.551, 2.445, 17.909]]}, "run_times": ["r²SCAN relaxation of a bulk crystal, in our DFT code (6 atoms): 16 s on 16 vCPUs (AMD EPYC).", "r²SCAN relaxation of the bulk crystals on their common plane lattice, in our DFT code (6 atoms): 40 s on 16 vCPUs (AMD EPYC).", "search for the stack's forms with the learned potentials PET-MAD-XS and PET-MAD, 4 runs (107 atoms): 1,158 to 1,979 s each on 16 vCPUs (AMD EPYC, Intel Xeon).", "r²SCAN relaxation of the stack, in our DFT code, 12 runs (107 atoms): 104 to 465 s each on 16 vCPUs (AMD EPYC, Intel Xeon).", "r²SCAN single point, in our DFT code, 4 runs (48 to 107 atoms): 373 to 2,292 s each on 16 vCPUs (AMD EPYC, Intel Xeon).", "search for the weakest cut with the learned potentials PET-MAD-XS and PET-MAD, 2 runs (107 atoms): 206 to 555 s each on 16 vCPUs (AMD EPYC).", "r²SCAN relaxation of one of the parted halves, in our DFT code, 12 runs (48 to 59 atoms): 31 to 92 s each on 16 vCPUs (AMD EPYC, Intel Xeon).", "PBEsol relaxation of a bulk crystal, in our DFT code (6 atoms): 12 s on 16 vCPUs (AMD EPYC).", "PBEsol single point, in our DFT code, 3 runs (48 to 107 atoms): 186 to 420 s each on 16 vCPUs (AMD EPYC, Intel Xeon).", "RPBE relaxation of a bulk crystal, in our DFT code (6 atoms): 21 s on 16 vCPUs (AMD EPYC).", "RPBE single point, in our DFT code, 3 runs (48 to 107 atoms): 135 to 610 s each on 16 vCPUs (AMD EPYC, Intel Xeon).", "r²SCAN transmission in our DFT code, 2 runs (194 atoms): 65 to 69 s each on one H100.", "PBEsol transmission in our DFT code (194 atoms): 74 s on one H100.", "LAK transmission in our DFT code (194 atoms): 78 s on one H100."]}